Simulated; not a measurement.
{"formula": "MoCr", "space_group": "Imma", "property": "magnetic ground state among collinear orders", "method": {"name": "r²SCAN", "program": "dft", "known_error": "On metals of V to Ni other than oxides and halides in our tests, it told rightly whether a magnet has a net moment or is an antiferromagnet in 82 of 96, made strong magnets' net moments 14% too large on average, and gave moments to 13 of 22 that have no magnetic order. Its competing phases and elements may have used any of our builds. Put on one zero, their energies agreed within 0.13 meV per atom in nine of ten, but about one magnetic run in fifty ended in another state."}, "notes": ["The moments are spins alone, and a site's is that within a sphere whose radius is about 0.4 of its atom's shortest bond.", "r²SCAN puts the magnetic metals Cr, Fe and Co too low in energy beside many of their compounds, so one that has been made can seem unstable, most of all where that element is among its competing phases.", "Plain r²SCAN's moments in the antiferromagnetic metals that we tested were about right where the measured ones are large, but 1 to 2 μB too high where those are about 2 μB or less. Plain r²SCAN also gives moments, small or large, to many metals that have no magnetic order."], "caution": "Some of these results are doubtful; see the notes after them.", "values": {"magnetic_order": "antiferromagnetic", "kind_of_order_is_decided_in_this_method": true, "net_moment_μB_per_formula_unit": 0.0, "site_moments_μB": {"Mo": [0.77, -0.77], "Cr": [1.76, -1.76]}, "list_of_orders": [{"order": "the ground state's order (spins opposed in all of the Mo–Mo pairs at 2.61 Å and all of the Cr–Cr pairs at 2.67 Å)", "energy_meV_per_magnetic_atom": -166}, {"order": "spins opposed in all of the Cr–Cr pairs at 2.67 Å (0.1 μB on Mo and 1.1 μB on Cr)", "energy_meV_per_magnetic_atom": -10.1}, {"order": "parallel spins (0.1 μB on Mo and 0.4 μB on Cr)", "energy_meV_per_magnetic_atom": 0}]}, "structure": {"cell": {"a": 3.057, "b": 4.281, "c": 8.612}, "sites": [["Mo", "4e", 0, 0.25, 0.1268], ["Cr", "4e", 0, 0.25, 0.6226]], "relaxed_in": "r²SCAN", "starting_structure": "a calculated one from the Alexandria database"}, "ground_state": {"method": "r²SCAN", "program": "dft", "energy_above_hull_meV_per_atom": 161}, "notes_on_the_results": {"notes": ["By their coarse meshes of k-points, the list's energies can be several meV off.", "Another structure of this formula, one from the Materials Project in space group Cmmm, lies 33 meV per atom below the crystal.", "Spins are opposed in all of the Cr–Cr pairs at 2.67 Å and in none at 3.01 Å. The spins form alternating (100) layers, 1.5 Å apart.", "This is the lowest state found from 23 collinear starts. The list's distances and energies, per Cr, are from rougher runs with fewer k-points, on one structure close to the final one. With the two compared states relaxed and with the full k-points, this state lies 113 meV per Cr below the state without moments."]}}